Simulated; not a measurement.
{"material": "amorphous Si₀.₉Ba₀.₁O₁.₉ on 4H-SiC", "family": "amorphous insulators on GaN and silicon carbide", "design": {"channel": "4H-SiC", "host": "Si", "guest": "Ba", "share": 0.1, "nitrogen": 0}, "what": "one periodic stack of amorphous Si₀.₉Ba₀.₁O₁.₉ and 4H-SiC(0001), with two interfaces", "formula": "Ba4C120H24O82Si153", "method": "Quenched from the melt with the learned potential PET-MAD, and partly relaxed in r²SCAN with the channel's inner planes held. The barriers use this stack's line-up, HSE06 edges for the channel, and dielectric-dependent PBE0 edges for the vibrating glass. The channel is two mirrored halves, whose backs are capped with hydrogen and face each other across a gap.", "check_against_measurements": {"summary": "Barriers for holes were compared with 18 photoemission values from three groups, mostly of simple oxides on GaN. A change of insulator within one group's values was 0.63 eV off, against 1.03 eV for predicting no change, but among the metal oxides alone it was hardly better than predicting no change. Barriers for electrons failed the same check (1.6 eV off, no better than no change), and oxynitrides, the interface's own dipole and the other properties are unchecked.", "properties": {"barrier for holes": {"bar": "missed, with an error in a change of 0.63 eV, where 0.5 was allowed and predicting no change gives 1.03", "least_change_taken_as_resolved": "0.65 eV"}}, "failed": {"barrier for electrons": "an error in a change of 1.63 eV, against a bar of 0.50 and 1.60 for predicting no change"}}, "known_limit": "Against 12 measured cases on GaN and SiC, ten of this method's conduction edges were within about 0.8 eV, as often high as low. MgO's was about 3 eV too low, and that of an oxide of Al and Ti 1.5 eV too high. So a change in the barrier for electrons between insulators was no better than predicting none.", "caveats": ["By our own rule, a cell is partly crystallised if its cations' strongest Bragg peak is over half a perfect crystal's. Glassy ones have 0.15 to 0.4 of it, and some lie between.", "The hybrid's gaps of these glasses can miss those of real films by about 2 eV either way. Silica's is 9.9 eV against a measured 8.9 (Afanas'ev and Stesmans, 2000), and MgO's barriers on GaN are 2.3 eV for holes and 0.1 for electrons, against a measured 1.2 and 2.8 (Supardan and colleagues, 2019)."], "against_photoemission": "This very pair wasn't compared. In the check's SiO₂ on 4H-SiC, the insulator's conduction edge over the channel's valence edge is 0.13 eV above one group's measured value, and the barrier for holes is 0.88 eV above one group's measured value. This design may miss by another amount.", "quench_ps": 13.8, "partly_crystallised": false, "strongest_bragg_peak_of_the_cations": 0.154, "barriers_ev": {"electrons": 2.489, "holes": 2.652}, "r2scan_gap_at_one_k_point_ev": 2.832, "largest_force_left_ev_angstrom": 0.091, "structure_from_learned_potential": {"lattice_angstrom": [[9.228, 5.328, 0.0], [-9.228, 5.328, 0.0], [0.0, 0.0, 46.63]], "sites_fractional": [["Si", 0.994, 0.5022, 0.586], ["Si", 0.1598, 0.8354, 0.587], ["Si", 0.9955, 0.0036, 0.5875], ["Si", 0.1619, 0.3422, 0.5881], ["Si", 0.3317, 0.6777, 0.5882], ["Si", 0.3268, 0.1599, 0.5903], ["Si", 0.4929, 0.4968, 0.5904], ["Si", 0.662, 0.8311, 0.5862], ["Si", 0.5014, 0.0033, 0.5856], ["Si", 0.6678, 0.3386, 0.5883], ["Si", 0.8292, 0.6678, 0.5859], ["Si", 0.8318, 0.1645, 0.5887], ["C", 0.1628, 0.6689, 0.5742], ["C", 0.3305, 0.9997, 0.574], ["C", 0.1657, 0.1719, 0.5758], ["C", 0.3324, 0.5067, 0.5759], ["C", 0.4988, 0.8354, 0.5729], ["C", 0.4946, 0.3305, 0.5768], ["C", 0.6594, 0.6624, 0.5745], ["C", 0.8289, 0.9993, 0.5737], ["C", 0.6686, 0.1716, 0.575], ["C", 0.8293, 0.5019, 0.5723], ["C", 0.9953, 0.837, 0.5737], ["C", 0.9942, 0.3336, 0.574], ["Si", 0.1663, 0.6672, 0.5336], ["Si", 0.3327, 0.0002, 0.5337], ["Si", 0.167, 0.1679, 0.5344], ["Si", 0.3337, 0.5015, 0.5344], ["Si", 0.4996, 0.8333, 0.5331], ["Si", 0.4987, 0.3326, 0.5348], ["Si", 0.6647, 0.665, 0.5338], ["Si", 0.8326, 1.0, 0.5335], ["Si", 0.6678, 0.1682, 0.534], ["Si", 0.8324, 0.5, 0.5329], ["Si", 0.9992, 0.8341, 0.5334], ["Si", 0.9986, 0.3328, 0.5337], ["C", 0.1667, 0.5, 0.5203], ["C", 0.3333, 0.8333, 0.5203], ["C", 0.1667, 1.0, 0.5203], ["C", 0.3333, 0.3333, 0.5203], ["C", 0.5, 0.6667, 0.5203], ["C", 0.5, 0.1667, 0.5203], ["C", 0.6667, 0.5, 0.5203], ["C", 0.8333, 0.8333, 0.5203], ["C", 0.6667, 1.0, 0.5203], ["C", 0.8333, 0.3333, 0.5203], ["C", 0.0, 0.6667, 0.5203], ["C", 0.0, 0.1667, 0.5203], ["Si", 0.1667, 0.5, 0.4797], ["Si", 0.3333, 0.8333, 0.4797], ["Si", 0.1667, 1.0, 0.4797], ["Si", 0.3333, 0.3333, 0.4797], ["Si", 0.5, 0.6667, 0.4797], ["Si", 0.5, 0.1667, 0.4797], ["Si", 0.6667, 0.5, 0.4797], ["Si", 0.8333, 0.8333, 0.4797], ["Si", 0.6667, 1.0, 0.4797], ["Si", 0.8333, 0.3333, 0.4797], ["Si", 0.0, 0.6667, 0.4797], ["Si", 0.0, 0.1667, 0.4797], ["C", 0.1667, 0.6667, 0.4662], ["C", 0.3333, 0.0, 0.4662], ["C", 0.1667, 0.1667, 0.4662], ["C", 0.3333, 0.5, 0.4662], ["C", 0.5, 0.8333, 0.4662], ["C", 0.5, 0.3333, 0.4662], ["C", 0.6667, 0.6667, 0.4662], ["C", 0.8333, 0.0, 0.4662], ["C", 0.6667, 0.1667, 0.4662], ["C", 0.8333, 0.5, 0.4662], ["C", 0.0, 0.8333, 0.4662], ["C", 0.0, 0.3333, 0.4662], ["Si", 0.1667, 0.6667, 0.4257], ["Si", 0.3333, 0.0, 0.4257], ["Si", 0.1667, 0.1667, 0.4257], ["Si", 0.3333, 0.5, 0.4257], ["Si", 0.5, 0.8333, 0.4257], ["Si", 0.5, 0.3333, 0.4257], ["Si", 0.6667, 0.6667, 0.4257], ["Si", 0.8333, 0.0, 0.4257], ["Si", 0.6667, 0.1667, 0.4257], ["Si", 0.8333, 0.5, 0.4257], ["Si", 0.0, 0.8333, 0.4257], ["Si", 0.0, 0.3333, 0.4257], ["C", 1.0, 0.5, 0.4123], ["C", 0.1667, 0.8333, 0.4123], ["C", 0.0, 0.0, 0.4123], ["C", 0.1667, 0.3333, 0.4123], ["C", 0.3333, 0.6667, 0.4123], ["C", 0.3333, 0.1667, 0.4123], ["C", 0.5, 0.5, 0.4123], ["C", 0.6667, 0.8333, 0.4123], ["C", 0.5, 1.0, 0.4123], ["C", 0.6667, 0.3333, 0.4123], ["C", 0.8333, 0.6667, 0.4123], ["C", 0.8333, 0.1667, 0.4123], ["Si", 1.0, 0.5, 0.3717], ["Si", 0.1667, 0.8333, 0.3717], ["Si", 0.0, 0.0, 0.3717], ["Si", 0.1667, 0.3333, 0.3717], ["Si", 0.3333, 0.6667, 0.3717], ["Si", 0.3333, 0.1667, 0.3717], ["Si", 0.5, 0.5, 0.3717], ["Si", 0.6667, 0.8333, 0.3717], ["Si", 0.5, 1.0, 0.3717], ["Si", 0.6667, 0.3333, 0.3717], ["Si", 0.8333, 0.6667, 0.3717], ["Si", 0.8333, 0.1667, 0.3717], ["C", 0.1667, 0.6667, 0.3582], ["C", 0.3333, 0.0, 0.3582], ["C", 0.1667, 0.1667, 0.3582], ["C", 0.3333, 0.5, 0.3582], ["C", 0.5, 0.8333, 0.3582], ["C", 0.5, 0.3333, 0.3582], ["C", 0.6667, 0.6667, 0.3582], ["C", 0.8333, 0.0, 0.3582], ["C", 0.6667, 0.1667, 0.3582], ["C", 0.8333, 0.5, 0.3582], ["C", 0.0, 0.8333, 0.3582], ["C", 0.0, 0.3333, 0.3582], ["H", 0.1667, 0.6667, 0.3352], ["H", 0.3333, 0.0, 0.3352], ["H", 0.1667, 0.1667, 0.3352], ["H", 0.3333, 0.5, 0.3352], ["H", 0.5, 0.8333, 0.3352], ["H", 0.5, 0.3333, 0.3352], ["H", 0.6667, 0.6667, 0.3352], ["H", 0.8333, 0.0, 0.3352], ["H", 0.6667, 0.1667, 0.3352], ["H", 0.8333, 0.5, 0.3352], ["H", 0.0, 0.8333, 0.3352], ["H", 0.0, 0.3333, 0.3352], ["Si", 0.0031, 0.5052, 0.9982], ["Si", 0.1685, 0.8419, 0.9993], ["Si", 0.0034, 0.0021, 0.0022], ["Si", 0.1659, 0.3315, 0.0001], ["Si", 0.3362, 0.663, 0.9998], ["Si", 0.338, 0.1706, 0.0015], ["Si", 0.5037, 0.501, 0.0016], ["Si", 0.6749, 0.8428, 0.9975], ["Si", 0.4987, 0.9962, 0.0006], ["Si", 0.6686, 0.3356, 0.0008], ["Si", 0.8359, 0.6702, 0.9979], ["Si", 0.8378, 0.1708, 0.0021], ["C", 0.1709, 0.6722, 0.0116], ["C", 0.3359, 0.0028, 0.0138], ["C", 0.1706, 0.169, 0.0144], ["C", 0.3332, 0.4969, 0.0135], ["C", 0.5034, 0.8317, 0.0127], ["C", 0.5038, 0.3354, 0.0153], ["C", 0.6692, 0.6726, 0.0121], ["C", 0.8357, 0.0025, 0.0144], ["C", 0.6672, 0.1666, 0.0128], ["C", 0.836, 0.5022, 0.0126], ["C", 0.0015, 0.8348, 0.0137], ["C", 0.004, 0.3395, 0.0138], ["Si", 0.1671, 0.6677, 0.0532], ["Si", 0.3334, 0.0002, 0.0542], ["Si", 0.1675, 0.1674, 0.0545], ["Si", 0.3329, 0.4991, 0.0541], ["Si", 0.501, 0.8326, 0.0536], ["Si", 0.5007, 0.3337, 0.0548], ["Si", 0.6675, 0.6685, 0.0533], ["Si", 0.833, 0.9995, 0.0544], ["Si", 0.6666, 0.1667, 0.0539], ["Si", 0.834, 0.5006, 0.0534], ["Si", 0.0001, 0.8331, 0.0539], ["Si", 0.001, 0.335, 0.0541], ["C", 0.1667, 0.5, 0.0674], ["C", 0.3333, 0.8333, 0.0674], ["C", 0.1667, 1.0, 0.0674], ["C", 0.3333, 0.3333, 0.0674], ["C", 0.5, 0.6667, 0.0674], ["C", 0.5, 0.1667, 0.0674], ["C", 0.6667, 0.5, 0.0674], ["C", 0.8333, 0.8333, 0.0674], ["C", 0.6667, 1.0, 0.0674], ["C", 0.8333, 0.3333, 0.0674], ["C", 0.0, 0.6667, 0.0674], ["C", 0.0, 0.1667, 0.0674], ["Si", 0.1667, 0.5, 0.108], ["Si", 0.3333, 0.8333, 0.108], ["Si", 0.1667, 1.0, 0.108], ["Si", 0.3333, 0.3333, 0.108], ["Si", 0.5, 0.6667, 0.108], ["Si", 0.5, 0.1667, 0.108], ["Si", 0.6667, 0.5, 0.108], ["Si", 0.8333, 0.8333, 0.108], ["Si", 0.6667, 1.0, 0.108], ["Si", 0.8333, 0.3333, 0.108], ["Si", 0.0, 0.6667, 0.108], ["Si", 0.0, 0.1667, 0.108], ["C", 0.1667, 0.6667, 0.1215], ["C", 0.3333, 0.0, 0.1215], ["C", 0.1667, 0.1667, 0.1215], ["C", 0.3333, 0.5, 0.1215], ["C", 0.5, 0.8333, 0.1215], ["C", 0.5, 0.3333, 0.1215], ["C", 0.6667, 0.6667, 0.1215], ["C", 0.8333, 0.0, 0.1215], ["C", 0.6667, 0.1667, 0.1215], ["C", 0.8333, 0.5, 0.1215], ["C", 0.0, 0.8333, 0.1215], ["C", 0.0, 0.3333, 0.1215], ["Si", 0.1667, 0.6667, 0.162], ["Si", 0.3333, 0.0, 0.162], ["Si", 0.1667, 0.1667, 0.162], ["Si", 0.3333, 0.5, 0.162], ["Si", 0.5, 0.8333, 0.162], ["Si", 0.5, 0.3333, 0.162], ["Si", 0.6667, 0.6667, 0.162], ["Si", 0.8333, 0.0, 0.162], ["Si", 0.6667, 0.1667, 0.162], ["Si", 0.8333, 0.5, 0.162], ["Si", 0.0, 0.8333, 0.162], ["Si", 0.0, 0.3333, 0.162], ["C", 1.0, 0.5, 0.1754], ["C", 0.1667, 0.8333, 0.1754], ["C", 0.0, 0.0, 0.1754], ["C", 0.1667, 0.3333, 0.1754], ["C", 0.3333, 0.6667, 0.1754], ["C", 0.3333, 0.1667, 0.1754], ["C", 0.5, 0.5, 0.1754], ["C", 0.6667, 0.8333, 0.1754], ["C", 0.5, 1.0, 0.1754], ["C", 0.6667, 0.3333, 0.1754], ["C", 0.8333, 0.6667, 0.1754], ["C", 0.8333, 0.1667, 0.1754], ["Si", 1.0, 0.5, 0.216], ["Si", 0.1667, 0.8333, 0.216], ["Si", 0.0, 0.0, 0.216], ["Si", 0.1667, 0.3333, 0.216], ["Si", 0.3333, 0.6667, 0.216], ["Si", 0.3333, 0.1667, 0.216], ["Si", 0.5, 0.5, 0.216], ["Si", 0.6667, 0.8333, 0.216], ["Si", 0.5, 1.0, 0.216], ["Si", 0.6667, 0.3333, 0.216], ["Si", 0.8333, 0.6667, 0.216], ["Si", 0.8333, 0.1667, 0.216], ["C", 0.1667, 0.6667, 0.2295], ["C", 0.3333, 0.0, 0.2295], ["C", 0.1667, 0.1667, 0.2295], ["C", 0.3333, 0.5, 0.2295], ["C", 0.5, 0.8333, 0.2295], ["C", 0.5, 0.3333, 0.2295], ["C", 0.6667, 0.6667, 0.2295], ["C", 0.8333, 0.0, 0.2295], ["C", 0.6667, 0.1667, 0.2295], ["C", 0.8333, 0.5, 0.2295], ["C", 0.0, 0.8333, 0.2295], ["C", 0.0, 0.3333, 0.2295], ["H", 0.1667, 0.6667, 0.2525], ["H", 0.3333, 0.0, 0.2525], ["H", 0.1667, 0.1667, 0.2525], ["H", 0.3333, 0.5, 0.2525], ["H", 0.5, 0.8333, 0.2525], ["H", 0.5, 0.3333, 0.2525], ["H", 0.6667, 0.6667, 0.2525], ["H", 0.8333, 0.0, 0.2525], ["H", 0.6667, 0.1667, 0.2525], ["H", 0.8333, 0.5, 0.2525], ["H", 0.0, 0.8333, 0.2525], ["H", 0.0, 0.3333, 0.2525], ["O", 0.8917, 0.4555, 0.91], ["Si", 0.3296, 0.0864, 0.7981], ["O", 0.125, 0.9827, 0.6708], ["Si", 0.4755, 0.9399, 0.9325], ["O", 0.0197, 0.1236, 0.7614], ["O", 0.8419, 0.1476, 0.6239], ["O", 0.9803, 0.0179, 0.8143], ["O", 0.5869, 0.5018, 0.8192], ["O", 0.8621, 0.5502, 0.6678], ["O", 0.1691, 0.5191, 0.9202], ["O", 0.3012, 0.4973, 0.6649], ["O", 0.1727, 0.8752, 0.965], ["O", 0.1055, 0.105, 0.8637], ["O", 0.3578, 0.1902, 0.9661], ["Si", 0.7708, 0.239, 0.7138], ["O", 0.8724, 0.1445, 0.8518], ["O", 0.2509, 0.1792, 0.7898], ["Si", 0.1335, 0.3868, 0.6562], ["O", 0.6539, 0.8191, 0.6209], ["Ba", 0.4386, 0.9373, 0.7155], ["O", 0.0933, 0.7149, 0.9207], ["O", 0.4607, 0.5182, 0.7298], ["O", 0.362, 0.1322, 0.8778], ["O", 0.4195, 0.778, 0.9205], ["O", 0.8588, 0.1729, 0.9674], ["Si", 0.6898, 0.8106, 0.8725], ["Si", 0.0338, 0.387, 0.798], ["O", 0.4114, 0.7923, 0.8105], ["O", 0.3823, 0.5615, 0.8336], ["Si", 0.4989, 0.6466, 0.7529], ["O", 0.8086, 0.9447, 0.6654], ["O", 0.693, 0.8731, 0.9618], ["Si", 0.6482, 0.8164, 0.6554], ["O", 0.4149, 0.5359, 0.9162], ["O", 0.4274, 0.3746, 0.6828], ["O", 0.4211, 0.2506, 0.7295], ["Si", 0.7666, 0.1939, 0.8352], ["O", 0.5021, 0.4772, 0.9667], ["O", 0.6279, 0.6414, 0.8666], ["Si", 0.3699, 0.3598, 0.7163], ["O", 0.6567, 0.223, 0.856], ["O", 0.478, 0.481, 0.6258], ["O", 0.3295, 0.9238, 0.6605], ["O", 0.2393, 0.2469, 0.909], ["O", 0.5129, 0.359, 0.9197], ["O", 0.5252, 0.7909, 0.7389], ["Si", 0.6761, 0.55, 0.7881], ["Si", 0.5176, 0.9123, 0.8328], ["Ba", 0.782, 0.6086, 0.9147], ["O", 0.6587, 0.2168, 0.7411], ["O", 0.9765, 0.5113, 0.6207], ["Ba", 0.0225, 0.7274, 0.8286], ["O", 0.0395, 0.3782, 0.7633], ["O", 0.8646, 0.4148, 0.7122], ["O", 0.5993, 0.6567, 0.6683], ["O", 0.1408, 0.3053, 0.9644], ["O", 0.3089, 0.1263, 0.6252], ["O", 0.0992, 0.2879, 0.8094], ["Si", 0.5025, 0.5234, 0.8448], ["O", 0.3601, 0.5746, 0.776], ["Si", 0.9772, 0.5351, 0.69], ["O", 0.3378, 0.6342, 0.9655], ["Si", 0.5368, 0.2511, 0.7529], ["Si", 0.9222, 0.0833, 0.6448], ["O", 0.9125, 0.0825, 0.9238], ["Si", 0.8379, 0.5171, 0.6344], ["O", 0.8769, 0.3308, 0.8145], ["O", 0.8438, 0.6232, 0.793], ["O", 0.6417, 0.0289, 0.9218], ["O", 0.1487, 0.3702, 0.6218], ["O", 0.6451, 0.3314, 0.9654], ["O", 0.2178, 0.9262, 0.8061], ["Si", 0.3331, 0.6125, 0.9311], ["Si", 0.2065, 0.1063, 0.8895], ["O", 0.0096, 0.5126, 0.9634], ["Si", 0.954, 0.0506, 0.8472], ["Si", 0.0438, 0.2592, 0.7406], ["Si", 0.3941, 0.3885, 0.9025], ["O", 0.6515, 0.0507, 0.8168], ["O", 0.4219, 0.396, 0.8684], ["Si", 0.5017, 0.3337, 0.9542], ["O", 0.3372, 0.717, 0.6228], ["O", 0.1956, 0.3066, 0.7229], ["Si", 0.2204, 0.9774, 0.6457], ["O", 0.076, 0.6885, 0.7041], ["O", 0.44, 0.1847, 0.8239], ["O", 0.0406, 0.2133, 0.6647], ["O", 0.0521, 0.4607, 0.6713], ["O", 0.1478, 0.846, 0.6215], ["O", 0.4262, 0.9633, 0.8524], ["O", 0.008, 0.0244, 0.9675], ["Si", 0.1832, 0.8823, 0.9304], ["O", 0.513, 0.0009, 0.6202], ["O", 0.6361, 0.6605, 0.7716], ["Si", 0.4738, 0.1338, 0.8536], ["Si", 0.0895, 0.1481, 0.793], ["O", 0.4846, 0.9728, 0.9664], ["Si", 0.4534, 0.5006, 0.6599], ["Si", 0.0317, 0.5394, 0.9284], ["O", 0.8263, 0.6529, 0.6209], ["Si", 0.994, 0.1578, 0.9538], ["O", 0.5194, 0.8467, 0.665], ["O", 0.6698, 0.1351, 0.69], ["O", 0.9896, 0.0138, 0.6224], ["Si", 0.3276, 0.6183, 0.8065], ["O", 0.5868, 0.855, 0.8567], ["O", 0.6044, 0.397, 0.7709], ["Ba", 0.9447, 0.8281, 0.7052], ["O", 0.4342, 0.1033, 0.7711], ["O", 0.3536, 0.9742, 0.9215], ["O", 0.8521, 0.888, 0.8598], ["O", 0.6943, 0.3673, 0.6233], ["Si", 0.7419, 0.9589, 0.9304], ["O", 0.8407, 0.6778, 0.9642], ["O", 0.1198, 0.9639, 0.9101], ["Si", 0.4186, 0.8675, 0.6417], ["O", 0.707, 0.8312, 0.907], ["O", 0.8994, 0.1984, 0.7219], ["O", 0.1495, 0.5522, 0.8093]]}, "structure_after_r2scan": {"lattice_angstrom": [[9.228, 5.328, 0.0], [-9.228, 5.328, 0.0], [0.0, 0.0, 46.63]], "sites_fractional": [["Si", 0.995, 0.5006, 0.586], ["Si", 0.161, 0.8341, 0.587], ["Si", 0.9957, 0.0017, 0.5872], ["Si", 0.1629, 0.3403, 0.588], ["Si", 0.3317, 0.6753, 0.588], ["Si", 0.3278, 0.1583, 0.5902], ["Si", 0.4938, 0.4951, 0.5901], ["Si", 0.6621, 0.8292, 0.586], ["Si", 0.5014, 0.0008, 0.5858], ["Si", 0.6679, 0.3365, 0.5882], ["Si", 0.8302, 0.6662, 0.5861], ["Si", 0.8322, 0.1626, 0.5886], ["C", 0.1632, 0.6674, 0.5741], ["C", 0.3316, 0.9983, 0.5739], ["C", 0.1663, 0.1703, 0.5759], ["C", 0.333, 0.5049, 0.5758], ["C", 0.4991, 0.8338, 0.5729], ["C", 0.4952, 0.3291, 0.5766], ["C", 0.6606, 0.6613, 0.5745], ["C", 0.8289, 0.9974, 0.5736], ["C", 0.6685, 0.1695, 0.5751], ["C", 0.83, 0.5005, 0.5723], ["C", 0.996, 0.8353, 0.5738], ["C", 0.995, 0.3321, 0.5741], ["Si", 0.1663, 0.6669, 0.5337], ["Si", 0.3329, 0.9999, 0.5337], ["Si", 0.1672, 0.1677, 0.5345], ["Si", 0.3338, 0.5013, 0.5344], ["Si", 0.4996, 0.8329, 0.5332], ["Si", 0.4988, 0.3322, 0.5348], ["Si", 0.665, 0.6648, 0.5338], ["Si", 0.8325, 0.9996, 0.5335], ["Si", 0.6677, 0.1677, 0.534], ["Si", 0.8325, 0.4998, 0.533], ["Si", 0.9991, 0.8337, 0.5335], ["Si", 0.9986, 0.3326, 0.5337], ["C", 0.1667, 0.5, 0.5203], ["C", 0.3333, 0.8333, 0.5203], ["C", 0.1667, 1.0, 0.5203], ["C", 0.3333, 0.3333, 0.5203], ["C", 0.5, 0.6667, 0.5203], ["C", 0.5, 0.1667, 0.5203], ["C", 0.6667, 0.5, 0.5203], ["C", 0.8333, 0.8333, 0.5203], ["C", 0.6667, 1.0, 0.5203], ["C", 0.8333, 0.3333, 0.5203], ["C", 0.0, 0.6667, 0.5203], ["C", 0.0, 0.1667, 0.5203], ["Si", 0.1667, 0.5, 0.4797], ["Si", 0.3333, 0.8333, 0.4797], ["Si", 0.1667, 1.0, 0.4797], ["Si", 0.3333, 0.3333, 0.4797], ["Si", 0.5, 0.6667, 0.4797], ["Si", 0.5, 0.1667, 0.4797], ["Si", 0.6667, 0.5, 0.4797], ["Si", 0.8333, 0.8333, 0.4797], ["Si", 0.6667, 1.0, 0.4797], ["Si", 0.8333, 0.3333, 0.4797], ["Si", 0.0, 0.6667, 0.4797], ["Si", 0.0, 0.1667, 0.4797], ["C", 0.1667, 0.6667, 0.4662], ["C", 0.3333, 0.0, 0.4662], ["C", 0.1667, 0.1667, 0.4662], ["C", 0.3333, 0.5, 0.4662], ["C", 0.5, 0.8333, 0.4662], ["C", 0.5, 0.3333, 0.4662], ["C", 0.6667, 0.6667, 0.4662], ["C", 0.8333, 0.0, 0.4662], ["C", 0.6667, 0.1667, 0.4662], ["C", 0.8333, 0.5, 0.4662], ["C", 0.0, 0.8333, 0.4662], ["C", 0.0, 0.3333, 0.4662], ["Si", 0.1667, 0.6667, 0.4257], ["Si", 0.3333, 0.0, 0.4257], ["Si", 0.1667, 0.1667, 0.4257], ["Si", 0.3333, 0.5, 0.4257], ["Si", 0.5, 0.8333, 0.4257], ["Si", 0.5, 0.3333, 0.4257], ["Si", 0.6667, 0.6667, 0.4257], ["Si", 0.8333, 0.0, 0.4257], ["Si", 0.6667, 0.1667, 0.4257], ["Si", 0.8333, 0.5, 0.4257], ["Si", 0.0, 0.8333, 0.4257], ["Si", 0.0, 0.3333, 0.4257], ["C", 1.0, 0.5, 0.4123], ["C", 0.1667, 0.8333, 0.4123], ["C", 0.0, 0.0, 0.4123], ["C", 0.1667, 0.3333, 0.4123], ["C", 0.3333, 0.6667, 0.4123], ["C", 0.3333, 0.1667, 0.4123], ["C", 0.5, 0.5, 0.4123], ["C", 0.6667, 0.8333, 0.4123], ["C", 0.5, 1.0, 0.4123], ["C", 0.6667, 0.3333, 0.4123], ["C", 0.8333, 0.6667, 0.4123], ["C", 0.8333, 0.1667, 0.4123], ["Si", 1.0, 0.5, 0.3717], ["Si", 0.1667, 0.8333, 0.3717], ["Si", 0.0, 0.0, 0.3717], ["Si", 0.1667, 0.3333, 0.3717], ["Si", 0.3333, 0.6667, 0.3717], ["Si", 0.3333, 0.1667, 0.3717], ["Si", 0.5, 0.5, 0.3717], ["Si", 0.6667, 0.8333, 0.3717], ["Si", 0.5, 1.0, 0.3717], ["Si", 0.6667, 0.3333, 0.3717], ["Si", 0.8333, 0.6667, 0.3717], ["Si", 0.8333, 0.1667, 0.3717], ["C", 0.1667, 0.6667, 0.3582], ["C", 0.3333, 0.0, 0.3582], ["C", 0.1667, 0.1667, 0.3582], ["C", 0.3333, 0.5, 0.3582], ["C", 0.5, 0.8333, 0.3582], ["C", 0.5, 0.3333, 0.3582], ["C", 0.6667, 0.6667, 0.3582], ["C", 0.8333, 0.0, 0.3582], ["C", 0.6667, 0.1667, 0.3582], ["C", 0.8333, 0.5, 0.3582], ["C", 0.0, 0.8333, 0.3582], ["C", 0.0, 0.3333, 0.3582], ["H", 0.1667, 0.6667, 0.3352], ["H", 0.3333, 0.0, 0.3352], ["H", 0.1667, 0.1667, 0.3352], ["H", 0.3333, 0.5, 0.3352], ["H", 0.5, 0.8333, 0.3352], ["H", 0.5, 0.3333, 0.3352], ["H", 0.6667, 0.6667, 0.3352], ["H", 0.8333, 0.0, 0.3352], ["H", 0.6667, 0.1667, 0.3352], ["H", 0.8333, 0.5, 0.3352], ["H", 0.0, 0.8333, 0.3352], ["H", 0.0, 0.3333, 0.3352], ["Si", 0.0027, 0.502, 0.9986], ["Si", 0.1681, 0.8384, 0.9992], ["Si", 0.003, 0.9993, 0.0021], ["Si", 0.1649, 0.3284, 0.9999], ["Si", 0.3353, 0.6602, 0.9998], ["Si", 0.3369, 0.1674, 0.0016], ["Si", 0.5032, 0.4987, 0.0015], ["Si", 0.6743, 0.8393, 0.9975], ["Si", 0.4988, 0.9939, 0.0002], ["Si", 0.6689, 0.3335, 0.001], ["Si", 0.8362, 0.6679, 0.9982], ["Si", 0.8374, 0.168, 0.0018], ["C", 0.1705, 0.6696, 0.0117], ["C", 0.3358, 0.0, 0.0135], ["C", 0.1701, 0.1667, 0.0143], ["C", 0.3329, 0.4946, 0.0133], ["C", 0.5028, 0.8295, 0.0124], ["C", 0.5033, 0.3332, 0.0153], ["C", 0.6689, 0.6699, 0.0121], ["C", 0.8352, 0.9999, 0.0143], ["C", 0.6669, 0.1642, 0.0127], ["C", 0.8361, 0.5001, 0.0128], ["C", 0.0018, 0.8328, 0.0137], ["C", 0.0032, 0.3367, 0.0137], ["Si", 0.1672, 0.6674, 0.0532], ["Si", 0.3334, 0.9997, 0.054], ["Si", 0.1675, 0.167, 0.0544], ["Si", 0.3327, 0.4984, 0.054], ["Si", 0.5008, 0.8322, 0.0535], ["Si", 0.5006, 0.3333, 0.0548], ["Si", 0.6673, 0.6681, 0.0533], ["Si", 0.8328, 0.999, 0.0543], ["Si", 0.6665, 0.1662, 0.0538], ["Si", 0.8339, 0.5001, 0.0535], ["Si", 0.0001, 0.8329, 0.0539], ["Si", 0.0009, 0.3345, 0.054], ["C", 0.1667, 0.5, 0.0674], ["C", 0.3333, 0.8333, 0.0674], ["C", 0.1667, 1.0, 0.0674], ["C", 0.3333, 0.3333, 0.0674], ["C", 0.5, 0.6667, 0.0674], ["C", 0.5, 0.1667, 0.0674], ["C", 0.6667, 0.5, 0.0674], ["C", 0.8333, 0.8333, 0.0674], ["C", 0.6667, 1.0, 0.0674], ["C", 0.8333, 0.3333, 0.0674], ["C", 0.0, 0.6667, 0.0674], ["C", 0.0, 0.1667, 0.0674], ["Si", 0.1667, 0.5, 0.108], ["Si", 0.3333, 0.8333, 0.108], ["Si", 0.1667, 1.0, 0.108], ["Si", 0.3333, 0.3333, 0.108], ["Si", 0.5, 0.6667, 0.108], ["Si", 0.5, 0.1667, 0.108], ["Si", 0.6667, 0.5, 0.108], ["Si", 0.8333, 0.8333, 0.108], ["Si", 0.6667, 1.0, 0.108], ["Si", 0.8333, 0.3333, 0.108], ["Si", 0.0, 0.6667, 0.108], ["Si", 0.0, 0.1667, 0.108], ["C", 0.1667, 0.6667, 0.1215], ["C", 0.3333, 0.0, 0.1215], ["C", 0.1667, 0.1667, 0.1215], ["C", 0.3333, 0.5, 0.1215], ["C", 0.5, 0.8333, 0.1215], ["C", 0.5, 0.3333, 0.1215], ["C", 0.6667, 0.6667, 0.1215], ["C", 0.8333, 0.0, 0.1215], ["C", 0.6667, 0.1667, 0.1215], ["C", 0.8333, 0.5, 0.1215], ["C", 0.0, 0.8333, 0.1215], ["C", 0.0, 0.3333, 0.1215], ["Si", 0.1667, 0.6667, 0.162], ["Si", 0.3333, 0.0, 0.162], ["Si", 0.1667, 0.1667, 0.162], ["Si", 0.3333, 0.5, 0.162], ["Si", 0.5, 0.8333, 0.162], ["Si", 0.5, 0.3333, 0.162], ["Si", 0.6667, 0.6667, 0.162], ["Si", 0.8333, 0.0, 0.162], ["Si", 0.6667, 0.1667, 0.162], ["Si", 0.8333, 0.5, 0.162], ["Si", 0.0, 0.8333, 0.162], ["Si", 0.0, 0.3333, 0.162], ["C", 1.0, 0.5, 0.1754], ["C", 0.1667, 0.8333, 0.1754], ["C", 0.0, 0.0, 0.1754], ["C", 0.1667, 0.3333, 0.1754], ["C", 0.3333, 0.6667, 0.1754], ["C", 0.3333, 0.1667, 0.1754], ["C", 0.5, 0.5, 0.1754], ["C", 0.6667, 0.8333, 0.1754], ["C", 0.5, 1.0, 0.1754], ["C", 0.6667, 0.3333, 0.1754], ["C", 0.8333, 0.6667, 0.1754], ["C", 0.8333, 0.1667, 0.1754], ["Si", 1.0, 0.5, 0.216], ["Si", 0.1667, 0.8333, 0.216], ["Si", 0.0, 0.0, 0.216], ["Si", 0.1667, 0.3333, 0.216], ["Si", 0.3333, 0.6667, 0.216], ["Si", 0.3333, 0.1667, 0.216], ["Si", 0.5, 0.5, 0.216], ["Si", 0.6667, 0.8333, 0.216], ["Si", 0.5, 1.0, 0.216], ["Si", 0.6667, 0.3333, 0.216], ["Si", 0.8333, 0.6667, 0.216], ["Si", 0.8333, 0.1667, 0.216], ["C", 0.1667, 0.6667, 0.2295], ["C", 0.3333, 0.0, 0.2295], ["C", 0.1667, 0.1667, 0.2295], ["C", 0.3333, 0.5, 0.2295], ["C", 0.5, 0.8333, 0.2295], ["C", 0.5, 0.3333, 0.2295], ["C", 0.6667, 0.6667, 0.2295], ["C", 0.8333, 0.0, 0.2295], ["C", 0.6667, 0.1667, 0.2295], ["C", 0.8333, 0.5, 0.2295], ["C", 0.0, 0.8333, 0.2295], ["C", 0.0, 0.3333, 0.2295], ["H", 0.1667, 0.6667, 0.2525], ["H", 0.3333, 0.0, 0.2525], ["H", 0.1667, 0.1667, 0.2525], ["H", 0.3333, 0.5, 0.2525], ["H", 0.5, 0.8333, 0.2525], ["H", 0.5, 0.3333, 0.2525], ["H", 0.6667, 0.6667, 0.2525], ["H", 0.8333, 0.0, 0.2525], ["H", 0.6667, 0.1667, 0.2525], ["H", 0.8333, 0.5, 0.2525], ["H", 0.0, 0.8333, 0.2525], ["H", 0.0, 0.3333, 0.2525], ["O", 0.8891, 0.4415, 0.9108], ["Si", 0.3345, 0.0628, 0.797], ["O", 0.1286, 0.9819, 0.6703], ["Si", 0.4767, 0.9302, 0.9323], ["O", 0.0282, 0.1107, 0.7607], ["O", 0.8425, 0.1447, 0.6237], ["O", 0.9831, 0.0013, 0.8134], ["O", 0.571, 0.4656, 0.8193], ["O", 0.8628, 0.5418, 0.668], ["O", 0.1678, 0.5109, 0.92], ["O", 0.305, 0.4859, 0.6657], ["O", 0.1716, 0.8669, 0.9645], ["O", 0.1182, 0.0945, 0.8616], ["O", 0.357, 0.1856, 0.9661], ["Si", 0.7797, 0.2216, 0.7135], ["O", 0.8795, 0.1277, 0.851], ["O", 0.2548, 0.1547, 0.7891], ["Si", 0.1371, 0.3813, 0.6562], ["O", 0.6523, 0.8143, 0.6208], ["Ba", 0.451, 0.9186, 0.7166], ["O", 0.0893, 0.7029, 0.9205], ["O", 0.4772, 0.5049, 0.7305], ["O", 0.3703, 0.1195, 0.8769], ["O", 0.4223, 0.7679, 0.9203], ["O", 0.858, 0.1676, 0.967], ["Si", 0.6999, 0.7967, 0.8719], ["Si", 0.0453, 0.372, 0.7973], ["O", 0.4202, 0.78, 0.8094], ["O", 0.39, 0.5537, 0.8345], ["Si", 0.5168, 0.6309, 0.7544], ["O", 0.8087, 0.9392, 0.6649], ["O", 0.6918, 0.8654, 0.9614], ["Si", 0.6486, 0.8103, 0.655], ["O", 0.4098, 0.5228, 0.9163], ["O", 0.4405, 0.369, 0.6825], ["O", 0.4378, 0.2396, 0.7288], ["Si", 0.7753, 0.1787, 0.8342], ["O", 0.5024, 0.4735, 0.9665], ["O", 0.6384, 0.627, 0.8656], ["Si", 0.385, 0.3487, 0.7162], ["O", 0.6649, 0.2081, 0.8549], ["O", 0.4795, 0.4769, 0.6255], ["O", 0.3316, 0.92, 0.661], ["O", 0.2392, 0.2309, 0.9083], ["O", 0.5113, 0.3486, 0.9201], ["O", 0.5485, 0.7773, 0.7403], ["Si", 0.6797, 0.5224, 0.7909], ["Si", 0.5278, 0.8987, 0.8318], ["Ba", 0.7788, 0.5951, 0.9165], ["O", 0.668, 0.1954, 0.741], ["O", 0.9773, 0.5081, 0.6206], ["Ba", 0.0411, 0.7073, 0.8313], ["O", 0.0531, 0.3667, 0.7626], ["O", 0.8638, 0.3972, 0.7111], ["O", 0.6033, 0.6512, 0.668], ["O", 0.139, 0.2999, 0.9641], ["O", 0.3129, 0.1248, 0.6251], ["O", 0.1118, 0.2736, 0.8086], ["Si", 0.5049, 0.5076, 0.8453], ["O", 0.3746, 0.5595, 0.7766], ["Si", 0.9767, 0.5239, 0.6902], ["O", 0.3348, 0.6293, 0.9654], ["Si", 0.548, 0.2331, 0.7528], ["Si", 0.9217, 0.0792, 0.6445], ["O", 0.9122, 0.0744, 0.9235], ["Si", 0.8386, 0.5126, 0.6344], ["O", 0.8875, 0.3134, 0.8134], ["O", 0.8422, 0.5915, 0.8003], ["O", 0.6416, 0.0175, 0.9206], ["O", 0.1522, 0.3689, 0.6218], ["O", 0.6465, 0.3296, 0.9656], ["O", 0.223, 0.9015, 0.8045], ["Si", 0.3316, 0.6033, 0.9313], ["Si", 0.2138, 0.0942, 0.8884], ["O", 0.0094, 0.5061, 0.9638], ["Si", 0.9622, 0.0349, 0.8465], ["Si", 0.0574, 0.2477, 0.7401], ["Si", 0.392, 0.3763, 0.9031], ["O", 0.6596, 0.0373, 0.8156], ["O", 0.4216, 0.3841, 0.8692], ["Si", 0.5014, 0.3286, 0.9548], ["O", 0.3367, 0.7129, 0.6227], ["O", 0.2107, 0.2951, 0.7229], ["Si", 0.2256, 0.9762, 0.6457], ["O", 0.0721, 0.6754, 0.7051], ["O", 0.4446, 0.1591, 0.8228], ["O", 0.0416, 0.2081, 0.6644], ["O", 0.0591, 0.4591, 0.671], ["O", 0.1516, 0.845, 0.6216], ["O", 0.4371, 0.9466, 0.8525], ["O", 0.0073, 0.0193, 0.9674], ["Si", 0.1819, 0.8705, 0.9301], ["O", 0.513, 0.9959, 0.6205], ["O", 0.6492, 0.6377, 0.7735], ["Si", 0.4818, 0.1167, 0.8531], ["Si", 0.0963, 0.1305, 0.7924], ["O", 0.4878, 0.971, 0.9658], ["Si", 0.4584, 0.493, 0.6598], ["Si", 0.0296, 0.5285, 0.9289], ["O", 0.8284, 0.6498, 0.6212], ["Si", 0.9923, 0.1516, 0.9536], ["O", 0.5177, 0.8369, 0.665], ["O", 0.6789, 0.1138, 0.69], ["O", 0.9887, 0.0095, 0.6222], ["Si", 0.338, 0.6056, 0.8064], ["O", 0.601, 0.8402, 0.8543], ["O", 0.6198, 0.3763, 0.7717], ["Ba", 0.9406, 0.8146, 0.7019], ["O", 0.4395, 0.083, 0.7699], ["O", 0.3519, 0.9594, 0.9209], ["O", 0.8646, 0.8744, 0.8604], ["O", 0.6948, 0.3643, 0.6232], ["Si", 0.7421, 0.9486, 0.9298], ["O", 0.8423, 0.6749, 0.9645], ["O", 0.1223, 0.951, 0.9085], ["Si", 0.4186, 0.8623, 0.6418], ["O", 0.7095, 0.8204, 0.9063], ["O", 0.9149, 0.1904, 0.721], ["O", 0.1598, 0.5376, 0.8087]]}, "definitions": "The barrier for holes is the channel's valence edge less the insulator's, and that for electrons is the insulator's conduction edge less the channel's. By our own rule, the glass's valence edge passes over one filled level for every 20 anions, which in oxides usually puts it 0.2 to 0.7 eV under the highest, and with nitrogen can put it further. Its conduction edge passes over up to as many empty levels that are spread over fewer than ten atoms.", "run_times": ["r²SCAN and HSE06 on the channel's crystal (8 atoms): 8 s on 16 vCPUs (Intel Xeon).", "melt, quench and vibrations of the glass with PET-MAD, 6 runs (113 atoms): 2,093 to 2,197 s each on 4 vCPUs (AMD EPYC).", "r²SCAN relaxation of the glass in the DFT code, 6 runs (113 atoms): 228 to 357 s each on 16 vCPUs (AMD EPYC, Intel Xeon).", "levels of the glass in the DFT code, once with HSE06 and twice with dielectric-dependent PBE0, 6 runs (113 atoms): 229 to 503 s each on 16 vCPUs (AMD EPYC, Intel Xeon).", "melt and quench of the insulator on the channel with PET-MAD, 10 runs (287 atoms): 700 to 5,873 s each on 16 vCPUs (AMD EPYC, Intel Xeon).", "r²SCAN relaxation of the stack in the DFT code, 10 runs (383 atoms): 205 to 491 s each on 16 vCPUs (Intel Xeon)."]}